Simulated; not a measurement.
{"formula": "Ba4Sr", "space_group": "I4/m", "property": "plasma frequency and Fermi velocity", "method": {"name": "r²SCAN", "program": "The DFT code and BoltzTraP2 26.3.1", "known_error": "In our tests on 28 metals, its plasma frequencies missed the measured ones by 13% in the median and were mostly too high, most of all in the magnets Fe and FeSn, at 1.7 and 2.6 times the measured."}, "notes": ["BoltzTraP2 interpolated the bands from 1998 irreducible k-points. The sums over the Fermi surface are at 300 K, without spin–orbit coupling. The plasma frequency is Drude's, unscreened. All electrons are taken to have one mean free path λ, which isn't calculated. Correlations that make electrons heavier are left out.", "These are the figures of the magnetic order that is given, and can change much with that order."], "caution": "The crystal's structure or ground state is in some doubt; see the notes after the results.", "values": {"plasma_frequency_eV": 1.75, "rms_fermi_velocity_1e5_m_per_s": 3.08, "resistivity_times_mean_free_path_1e-16_ohm_m2": 52.5, "lowest_plasma_frequency_eV": 1.69, "highest_plasma_frequency_eV": 1.86, "resistivity_times_mean_free_path_along_best_axis_1e-16_ohm_m2": 43.5, "resistivity_times_mean_free_path_along_worst_axis_1e-16_ohm_m2": 58.6}, "structure": {"cell": {"a": 9.765, "c": 6.823}, "sites": [["Ba", "8h", 0.1997, 0.3977, 0], ["Sr", "2a", 0, 0, 0]], "relaxed_in": "r²SCAN", "starting_structure": "a calculated one from the Alexandria database"}, "ground_state": {"method": "r²SCAN", "program": "dft", "energy_above_hull_meV_per_atom": 22, "magnetic_order": "ferromagnetic"}, "notes_on_the_results": {"notes": ["The plasma frequency is 1.69 eV in the ab plane and 1.86 along c, with a root mean square of 1.75.", "The resistivity times λ is 58.6 × 10⁻¹⁶ Ω m² in the ab plane and 43.5 along c, with a harmonic mean of 52.5.", "The mean plasma frequency is 1.43 eV for the majority spin and 1.00 eV for the minority spin, which add in squares. In these sums the two spins have 0.60 and 0.20 states per eV and atom, with root-mean-square velocities of 2.92 and 3.52 × 10⁵ m/s. With one relaxation time, the current's spin polarisation is 35%, in favour of the majority spin.", "The remaining notes are on the crystal's structure and ground state.", "Another structure of this formula, one from Alexandria in space group R-3m, lies 8 meV per atom below the crystal.", "DFT often gives a metal weak moments that the real one lacks, so this one's may not be real."]}, "run_times": {"this_property": ["r²SCAN single point with band energies, 10 runs (5 atoms, 320 k-points, spin-polarised): from 18 s (bands at 42 k-points) to 49 s (bands at 999 k-points) on 16 vCPUs, summing to 5.9 min.", "BoltzTraP2, band interpolation and Boltzmann transport, 5 runs (5 atoms, 17 bands): from 3 s (42 irreducible k-points) to 22 s (1,998 irreducible k-points) on 4 vCPUs (AMD EPYC), summing to 38 s.", "Together these used 97 vCPU-minutes."]}}